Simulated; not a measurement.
{"property": "adsorption energy", "adsorbate": "pyridine", "adsorbate_name": "pyridine", "adsorbate_formula": "C5H5N", "surface": "a free monolayer of WSe₂", "series": ["Adsorption of pyridine on layered materials, changing the material"], "definition": "The energy of the slab with one adsorbate, less those of the relaxed clean slab and the free adsorbate, so that a negative one means binding. It has no zero-point, thermal or spin–orbit term.", "method": "Plane-wave PAW DFT, with a dipole correction and Gaussian smearing of 0.01 eV, extrapolated to none. r²SCAN+rVV10 relaxed the slabs at a cutoff of 570 eV with a shifted 2×2 mesh. rev-vdW-DF2, RPBE-D3, HSE06-D3 and ωB97M-V are self-consistent single points on those structures, at 510 eV (570 for ωB97M-V). D3 is the dftd3 library's, with zero damping for RPBE and Becke–Johnson damping for HSE06. The free adsorbate is in a box, at Γ, relaxed from a conformer that the learned potential OrbMol chose. The DFT code's cutoffs are the middle of a smooth edge, and its single points have its search for lower electronic states. The slab's runs have no spin, and that with the adsorbate was tested for a magnetic state.", "slab": "The sheet has the bulk crystal's lattice, and one atom is held so that it can't drift. Its cell has 32 Se and 16 W, and one adsorbate on one side, which is 0.66 per nm².", "search": "The learned potential PET-MAD with D3 and another learned potential proposed poses from 240 starts and 56 further moves. DFT took a few steps in 10 trials, and went on to relax 2. The search was for the whole molecule, and didn't look for its reactions, whose products may lie much lower. Starts were put in contact, so a barrier may lie between the gas and a structure here.", "known_errors": "Against 9 measured energies of hydrocarbons, N₂ and CO on graphite or graphene, r²SCAN+rVV10 passed our check. It missed them by 0.01 eV on average (3% of their mean), and changes between like cases by 0.02 eV (7%). The other methods' errors in the energies were 6% in rev-vdW-DF2 and 6% in RPBE-D3. No other layered crystal was checked, so this case counts as unchecked. In 76 adsorptions of molecules on silicon and, less often, its oxide and nitride, mostly weak ones, the mean differences from our values corrected to CCSD(T) were 8% (0.05 eV) for r²SCAN+rVV10, 10% for rev-vdW-DF2, 12% for ωB97M-V, 15% for RPBE-D3 and 17% for HSE06-D3. In 70 random cases, two searches that were at least as thorough as this one differed by over 0.05 eV in five (by up to 1.2 eV, or about 50%), and in a sixth only one of them found a minimum with the molecule whole. So a lower structure is missed in a few per cent or more. In 25 cases, 1.3 to 2 times the area moved the energy by 0.02 eV on average (1%), and 0.19 at most. In 27 cases on nine crystalline faces, a slab half as thick again moved it by 0.01 eV on average (1%) and 0.08 at most, but on rutile TiO₂(110) the thickness moved it by up to 0.3 eV (12%).", "adsorption_energy_eV": {"r²SCAN+rVV10": -0.46, "rev-vdW-DF2": -0.42, "RPBE-D3": -0.53, "HSE06-D3": -0.69, "ωB97M-V": -0.57}, "agreement": "The 5 functionals agree on the sign. They span 0.27 eV, or 59% of r²SCAN+rVV10's value.", "in_r²SCAN+rVV10": {"geometry": {"about": "A bond here is a distance within 0.4 Å of the sum of two covalent radii, or 0.3 Å with H.", "binding": "No atom of it is within bonding distance of the surface, and it has no ordinary hydrogen bond.", "pair_that_comes_nearest_to_a_bond_ang": {"adsorbate C to surface Se": 3.48}, "height_of_its_lowest_N_over_the_outermost_Se_ang": 3.14, "largest_move_in_the_slab_but_for_H_ang": {"Se": 0.02}, "shortest_distance_to_its_periodic_images_ang": 8.9}, "parts_of_the_energy_eV": {"straining_the_slab": 0.0, "straining_the_adsorbate": 0.0, "joining_the_two_in_those_shapes": -0.46}, "rVV10's_term_within_the_whole_eV": -0.32, "bader_charges_e": {"net_on_the_adsorbate's_atoms": 0.0}, "dipole_of_the_free_adsorbate_debye": 2.27, "shift_of_the_vacuum_level_on_adsorption_eV": -0.12, "structure": {"about": "In Å, from the slab's nearest atom, with z along the outward normal.", "cell_ang": [[13.2, 0.0, 0.0], [-6.6, 11.431, 0.0], [0.0, 0.0, 24.0]], "adsorbate": ["C -1.16 -0.72 3.34", "C -1.17 0.67 3.30", "C 0.05 1.34 3.21", "N 1.23 0.71 3.16", "C 1.22 -0.62 3.20", "C 0.06 -1.38 3.29", "H -2.09 -1.28 3.40", "H -2.10 1.23 3.33", "H 0.08 2.42 3.17", "H 2.19 -1.11 3.15", "H 0.11 -2.46 3.31"], "nearest_atoms_of_the_slab": ["Se 0.00 0.00 0.00", "Se 3.30 0.00 0.02", "Se 1.65 2.85 0.02", "Se -1.65 2.85 0.02", "Se 1.65 -2.85 0.02", "Se -3.30 0.00 0.02", "Se -1.65 -2.86 0.02", "Se 4.95 -2.86 0.02", "Se 0.00 5.71 0.02", "Se 0.00 -5.71 0.02"]}}, "orbital_levels_from_the_vacuum_eV": {"about": "A thin slab's edges differ from a thick crystal's, and may be those of either face. An empty level within 1.2 eV of the vacuum is left out.", "r²SCAN+rVV10": {"clean_slab_over_the_whole_zone": {"highest_filled": -5.35, "lowest_empty": -3.65}, "free_adsorbate": {"highest_filled": -6.22, "lowest_empty": -1.66}, "clean_slab_on_the_mesh": {"highest_filled": -5.4, "lowest_empty": -3.58}, "with_the_adsorbate_on_the_mesh": {"highest_filled": -5.29, "lowest_empty": -3.46, "shares_of_those_on_the_adsorbate": [0.0, 0.0]}}, "HSE06": {"clean_slab_over_the_whole_zone": {"highest_filled": -5.48, "lowest_empty": -3.44}, "free_adsorbate": {"highest_filled": -7.09, "lowest_empty": -1.31}, "clean_slab_on_the_mesh": {"highest_filled": -5.54, "lowest_empty": -3.36}, "with_the_adsorbate_on_the_mesh": {"highest_filled": -5.43, "lowest_empty": -3.25, "shares_of_those_on_the_adsorbate": [0.0, 0.0]}}}, "runs_below": "They are those on the slab with its adsorbate, and any that ran out of memory. The references' had like inputs, and are left out with their warnings. The first steps were stopped after six on purpose, which the DFT code can call a failure.", "run_times": ["relaxations with a learned potential, and not DFT (59 atoms): 38 s on one shared H100.", "search for poses with the learned potential PET-MAD-S 1.6.0 and D3 (59 atoms): 780 s on 16 vCPUs (AMD EPYC).", "r²SCAN+rVV10 first steps from several poses in the DFT code, 3 runs (59 atoms): 565 to 1,830 s each on 8 vCPUs (AMD EPYC, Intel Xeon).", "r²SCAN+rVV10 relaxation, 2 runs (59 atoms): 108 to 112 s each on 8 vCPUs (AMD EPYC).", "r²SCAN+rVV10 single point, 2 runs (59 atoms): 535 to 635 s each on 16 vCPUs (AMD EPYC).", "rev-vdW-DF2 and RPBE single points (59 atoms): 107 s on 8 vCPUs (AMD EPYC).", "HSE06 single point (59 atoms): 24 s on one H200.", "ωB97M-V single point (59 atoms): 64 s on one H200."]}